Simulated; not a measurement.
{"formula": "BaSrSn", "space_group": "Pnma", "property": "phonon spectrum", "method": {"name": "harmonic phonons by finite displacements in r²SCAN", "program": "The DFT code for the forces and phonopy 4.13 for the interpolation, with our own scripts for the force constants and sums", "known_error": "In our tests of r²SCAN on insulators without moments, the highest optical frequency at Γ, without any longitudinal shift, was typically 1.3% from the measured one (91 crystals) and the entropy at 298 K 1.2% (62), with nine in ten within about 6 and 4%, but one soft polar mode was 30% too low."}, "notes": ["The force constants are from frozen waves at 8 distinct wavevectors, on a superlattice that is at least 10 Å across.", "The LO–TO splitting is from Born charges and ε∞ found by perturbation theory with r²SCAN.", "The optical frequencies at Γ are without the shift of the longitudinal modes.", "The sums over the modes are given whether or not the crystal survives to each temperature, and leave out anharmonicity and thermal expansion.", "An instability between the calculated wavevectors could be missed, as could a weak one to a uniform strain.", "The Debye temperature is that of a Debye spectrum with the same mean frequency, and can lie far from the usual one, which rests on the sound waves.", "The dispersion's lines are in the reciprocal axes of the conventional cell, and run from Γ up to the wave that doubles the primitive cell. A point with * is interpolated, which is least sure for the lowest branches, and can make a real mode imaginary. At ζ = 0 the longitudinal modes have their shift for that direction.", "Wavevectors q are in the reciprocal axes of the conventional cell.", "The values leave out spin–orbit coupling."], "caution": "The crystal's structure or ground state is in some doubt; see the notes after the results.", "structure": {"cell": {"a": 8.955, "b": 5.484, "c": 10.153}, "sites": [["Ba", "4c", 0.0228, 0.25, 0.1797], ["Sr", "4c", 0.1474, 0.25, 0.5754], ["Sn", "4c", 0.2643, 0.25, 0.8944]], "relaxed_in": "r²SCAN", "starting_structure": "a calculated one from the Alexandria database"}, "values": {"has_imaginary_modes": false, "highest_frequency_cm-1": 137, "optical_frequencies_at_gamma_cm-1": [47, 47, 49, 51, 53, 58, 60, 60, 62, 65, 65, 67, 72, 72, 75, 76, 79, 86, 90, 94, 98, 103, 106, 106, 109, 116, 117, 120, 121, 123, 123, 124, 126], "highest_longitudinal_frequency_at_gamma_cm-1": 137, "frequencies_at_zone_boundary_cm-1": {"q = (1/2, 0, 0)": [29, 29, 37, 37, 44, 44, 53, 53, 57, 57, 60, 60, 61, 61, 66, 66, 72, 72, 75, 75, 88, 88, 100, 100, 107, 107, 117, 117, 118, 118, 120, 120, 122, 122, 126, 126], "q = (0, 0, 1/2)": [29, 29, 30, 30, 46, 46, 57, 57, 59, 59, 62, 62, 62, 62, 72, 72, 72, 72, 77, 77, 89, 89, 94, 94, 104, 104, 106, 106, 116, 116, 122, 122, 123, 123, 134, 134], "q = (1/2, 0, 1/2)": [36, 36, 42, 42, 44, 44, 45, 45, 61, 61, 61, 61, 65, 65, 72, 72, 74, 74, 75, 75, 82, 82, 88, 88, 108, 108, 108, 108, 118, 118, 122, 122, 128, 128, 130, 130], "q = (1/2, 1/2, 0)": [39, 39, 39, 39, 53, 53, 53, 53, 57, 57, 57, 57, 70, 70, 70, 70, 80, 80, 80, 80, 93, 93, 93, 93, 102, 102, 102, 102, 119, 119, 119, 119, 127, 127, 127, 127], "q = (0, 1/2, 1/2)": [41, 41, 44, 44, 50, 50, 53, 53, 54, 54, 66, 66, 70, 70, 70, 70, 78, 78, 80, 80, 87, 87, 94, 94, 103, 103, 106, 106, 117, 117, 120, 120, 121, 121, 130, 130], "q = (1/2, 1/2, 1/2)": [41, 41, 41, 41, 54, 54, 54, 54, 56, 56, 56, 56, 66, 66, 66, 66, 78, 78, 78, 78, 97, 97, 97, 97, 101, 101, 101, 101, 117, 117, 117, 117, 128, 128, 128, 128], "q = (0, 1/2, 0)": [42, 42, 47, 47, 49, 49, 53, 53, 58, 58, 58, 58, 69, 69, 72, 72, 81, 81, 83, 83, 89, 89, 96, 96, 99, 99, 104, 104, 118, 118, 122, 122, 123, 123, 126, 126]}, "dispersion_cm-1": {"(ζ, 0, 0)": {"ζ = 0": [0, 0, 0, 47, 49, 49, 51, 53, 59, 60, 60, 62, 65, 65, 67, 72, 75, 76, 79, 80, 86, 90, 98, 100, 103, 106, 109, 115, 116, 117, 121, 123, 123, 124, 125, 126], "ζ = 1/4*": [16, 20, 26, 42, 47, 47, 52, 53, 54, 58, 59, 61, 64, 68, 69, 70, 70, 72, 74, 83, 86, 88, 97, 101, 103, 109, 115, 116, 117, 117, 121, 122, 122, 125, 125, 126], "ζ = 1/2": [29, 29, 37, 37, 44, 44, 53, 53, 57, 57, 60, 60, 61, 61, 66, 66, 72, 72, 75, 75, 88, 88, 100, 100, 107, 107, 117, 117, 118, 118, 120, 120, 122, 122, 126, 126]}, "(0, ζ, 0)": {"ζ = 0": [0, 0, 0, 47, 47, 49, 51, 53, 59, 60, 60, 62, 65, 67, 72, 72, 75, 76, 79, 83, 86, 90, 94, 98, 103, 106, 106, 109, 116, 120, 121, 123, 123, 124, 126, 131], "ζ = 1/4*": [29, 31, 42, 43, 47, 48, 50, 53, 54, 58, 63, 67, 68, 69, 71, 75, 75, 75, 80, 83, 85, 88, 95, 98, 103, 103, 104, 105, 116, 119, 121, 122, 124, 124, 126, 130], "ζ = 1/2": [42, 42, 47, 47, 49, 49, 53, 53, 58, 58, 58, 58, 69, 69, 72, 72, 81, 81, 83, 83, 89, 89, 96, 96, 99, 99, 104, 104, 118, 118, 122, 122, 123, 123, 126, 126]}, "(0, 0, ζ)": {"ζ = 0": [0, 0, 0, 47, 47, 49, 53, 53, 59, 60, 60, 62, 65, 65, 67, 72, 72, 75, 79, 79, 86, 94, 96, 98, 103, 106, 108, 109, 116, 117, 120, 121, 123, 123, 126, 137], "ζ = 1/4*": [15, 16, 25, 41, 43, 49, 56, 57, 57, 60, 60, 62, 64, 67, 68, 69, 72, 75, 75, 82, 85, 93, 95, 95, 102, 107, 108, 108, 116, 116, 117, 122, 123, 125, 129, 137], "ζ = 1/2": [29, 29, 30, 30, 46, 46, 57, 57, 59, 59, 62, 62, 62, 62, 72, 72, 72, 72, 77, 77, 89, 89, 94, 94, 104, 104, 106, 106, 116, 116, 122, 122, 123, 123, 134, 134]}}, "density_of_states": {"bin_width_cm-1": 10, "percent_of_modes": [0, 0, 2, 4, 10, 13, 11, 12, 9, 6, 10, 7, 14, 1]}, "mean_frequency_cm-1": 82, "mean_frequency_by_element_cm-1": {"Ba": 63, "Sr": 98, "Sn": 83}, "debye_temperature_of_the_mean_frequency_K": 156, "widest_gap_cm-1": 0, "zero_point_energy_meV_per_atom": 15.2, "vibrational_free_energy_meV_per_atom": {"50 K": 13, "100 K": 4, "200 K": -31, "298 K": -77, "600 K": -265, "1000 K": -574}, "vibrational_entropy_J_per_K_mol_atoms": {"50 K": 10.9, "100 K": 24.4, "200 K": 40.6, "298 K": 50.3, "600 K": 67.6, "1000 K": 80.3}, "isochoric_heat_capacity_J_per_K_mol_atoms": {"50 K": 16.0, "100 K": 22.0, "200 K": 24.2, "298 K": 24.6, "600 K": 24.9, "1000 K": 24.9}, "isochoric_specific_heat_at_298_K_J_per_g_K": 0.215, "mean_on_site_force_constant_N_per_m": {"Ba": 36, "Sr": 54, "Sn": 53}, "rms_displacement_along_one_axis_at_298_K_Å": {"Ba": 0.139, "Sr": 0.125, "Sn": 0.121}, "rms_displacement_along_one_axis_at_0_K_Å": {"Ba": 0.047, "Sr": 0.048, "Sn": 0.044}, "rms_displacement_by_axis_at_298_K_Å": {"Ba": {"a": 0.133, "b": 0.146, "c": 0.137}, "Sr": {"a": 0.136, "b": 0.118, "c": 0.121}, "Sn": {"a": 0.125, "b": 0.118, "c": 0.119}}}, "ground_state": {"method": "r²SCAN", "program": "dft", "energy_above_hull_meV_per_atom": 0, "magnetic_order": "none"}, "notes_on_the_results": {"notes": ["The zone's boundary is listed only where a wave doubles the cell. The softest mode there has 42% of its kinetic energy on Ba, 35% on Sn and 24% on Sr, and moves the atoms mostly along c.", "The spectrum has no gap wider than 6 cm⁻¹.", "The remaining notes are on the crystal's structure and ground state.", "In r²SCAN, a gap as narrow as this crystal's is often half the real one, or less."]}, "run_times": {"this_property": ["r²SCAN single point (12 atoms, 128 k-points): 40 s on 4 vCPUs (AMD EPYC).", "r²SCAN single point, 50 runs: from 23 s (12 atoms, 128 k-points) to 79 s (24 atoms, 64 k-points) on 16 vCPUs, summing to 43 min.", "r²SCAN DFPT permittivity and Born charges with their ground state (12 atoms, 90 k-points, further k-points of its own for the field's response): 1.7 min on 16 vCPUs (AMD EPYC).", "phonopy, phonon spectrum and thermal properties from given force constants (12 atoms): 2 s on 4 vCPUs (AMD EPYC).", "phonopy, phonon density of states from given force constants (12 atoms): 2 s on 4 vCPUs (AMD EPYC).", "phonopy, phonon dispersion from given force constants (12 atoms): 1 s on 4 vCPUs (AMD EPYC).", "Together these used 12 vCPU-hours."]}}